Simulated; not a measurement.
{"formula": "Rb2KTlF4", "space_group": "P2/m", "property": "refractive index and optical absorption", "method": {"name": "r²SCAN by independent particles, moved to HSE06's gap, without excitons, local fields, phonons or spin–orbit coupling", "program": "dft", "known_error": "In our tests on 54 crystals with direct gaps over 1.2 eV, it missed the refractive index measured below the gap by 3% on average, while Abbe numbers were about a quarter too high, and absorption near the edge was often only half the measured."}, "notes": ["If p, d or f levels of Tl form a band edge, spin–orbit coupling mixes them, which can shrink the spread between polarisations.", "The onsets share the error of HSE06's gap. In our tests on ten halides of Tl or Pb, HSE06 without spin–orbit coupling missed the measured gap by 0.3 eV on average, either way.", "In our tests on five halides of Tl or Pb, HSE06's gap with the coupling was 0.4 to 1.0 eV narrower than the measured one.", "Coordinates of k are in the reciprocal axes of the conventional cell.", "The remaining notes are on the crystal's structure and ground state.", "Without spin–orbit coupling, the gap in r²SCAN of a halide of Tl or Pb is typically about 10% too narrow.", "With spin–orbit coupling a gap in r²SCAN is usually too narrow, so it needn't be nearer the real one than the gap without."], "caution": "Some of these results are doubtful; see the notes after them.", "values": {"refractive_index_at_long_wavelengths": 1.59, "electronic_permittivity": 2.52, "refractive_index_at_589_nm": 1.61, "refractive_index_at_589_nm_by_polarisation": {"nearly perpendicular to the ab plane": 1.6, "at 6° from a": 1.61, "along b": 1.62}, "birefringence_at_long_wavelengths": 0.012, "birefringence_at_589_nm": 0.016, "abbe_number": 36, "onset_of_direct_absorption_at_1_per_μm_eV": 5.35, "onset_above_band_gap_eV": 0.13, "onset_of_direct_absorption_at_10_per_μm_eV": 5.41, "direct_absorption_at_589_nm_per_μm": 0, "efficiency_of_an_ideal_solar_cell_0.5_μm_thick_by_direct_absorption_percent": 0.0}, "structure": {"cell": {"a": 6.788, "b": 3.914, "c": 6.791, "beta": 109.27}, "sites": [["Rb", "1a", 0, 0, 0], ["Rb", "1f", 0, 0.5, 0.5], ["K", "1e", 0.5, 0.5, 0], ["Tl", "1g", 0.5, 0, 0.5], ["F", "2m", 0.2606, 0, 0.7592], ["F", "2n", 0.2554, 0.5, 0.2445]], "relaxed_in": "r²SCAN", "starting_structure": "a calculated one from the Alexandria database"}, "ground_state": {"method": "r²SCAN", "program": "dft", "energy_above_hull_meV_per_atom": 17, "magnetic_order": "none"}, "notes_on_the_results": {"notes": ["Every transition is moved up by 0.75 eV, which makes the least direct gap 5.35 eV, as in HSE06. The band gap in HSE06 is 5.22 eV, and without phonons nothing is absorbed between the two.", "The transition across r²SCAN's least direct gap, at the zone-boundary point k = (0, 0.5, 0.5), is allowed: its Kane energy 2|p|²/m is 2.28 eV, as a mean over polarisations.", "Some polarisation reaches 1 per μm at 5.35 eV, and at 5.82 eV all of them do, a spread of 0.46 eV. The first polarisation lies along b and the last at 4° from c, 90° apart.", "Up to 12 eV, the mean ε₂, smoothed by 0.1 eV, has peaks of 2.5 at 6.7 eV, 2.2 at 7.2 eV, 1.8 at 8.1 eV and 1.4 at 10.9 eV.", "Spin–orbit coupling, which is left out, narrows the least direct gap by 0.28 eV, and may move the onsets by as much."]}, "run_times": {"this_property": ["HSE06 single point with band energies (8 atoms, 45 k-points, bands at 8 k-points): 12 s on 16 vCPUs (Intel Xeon).", "r²SCAN single point with independent-particle optics (8 atoms, 96 k-points, 24-point k-mesh for the optics, 67 bands, k·p interpolation between the k-points): 64 s on 4 vCPUs (Intel Xeon).", "r²SCAN single point with independent-particle optics (8 atoms, 96 k-points, 1 k-point for the optics, 20 empty bands): 24 s on 4 vCPUs (Intel Xeon).", "Together these used 9.1 vCPU-minutes."]}}